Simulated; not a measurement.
{"formula": "Cs6RaCl8", "space_group": "Fm-3m", "property": "relaxed structure and formation energy", "method": {"name": "r²SCAN+rVV10", "program": "dft", "known_error": "On compounds with a large volume per atom in our tests, it missed measured formation enthalpies by 0.06 eV per atom and volumes by 1.7% on average."}, "notes": ["A learned potential took the relaxation's first steps, and DFT finished it. No distortion of lower symmetry was looked for, except any that an order of spins or orbitals brings, so the crystal may be unstable against one.", "The values with spin–orbit coupling rest on a further run, with no atom moved. All the others leave it out.", "The hull is built from a list of measured and predicted phases of these elements, in the same method. Most of those were relaxed by a learned potential and then loosely by DFT, which in a few left the potential's cell as it was.", "A label such as Cl1 counts that element's sites, in the structure's order.", "The formation energy is relative to bcc Cs, bcc Ra and Cl₂ molecules.", "Our list of phases has no other structure of this formula, so none was compared.", "Nearly all the compounds of Ra from which the hull is built are copies of like elements' compounds, so a missing competing phase is likelier than usual.", "Radium has no stable isotope, so this crystal is radioactive.", "The gap of a halide in r²SCAN+rVV10 is typically 25 to 35% too narrow, by our tests."], "values": {"formation_energy_eV_per_atom": -2.396, "energy_above_hull_meV_per_atom": 71, "cohesive_energy_eV_per_atom": 3.52, "band_gap_eV": 5.45, "gap_is_direct": true, "least_direct_gap_eV": 5.45, "density_g_per_cm3": 3.25, "volume_Å3_per_atom": 44.46, "magnetic_order": "none", "formation_energy_with_spin_orbit_eV_per_atom": -2.396, "band_gap_with_spin_orbit_eV": 5.4, "least_direct_gap_with_spin_orbit_eV": 5.4, "dimensions_of_bonding": 3, "is_polar": false, "nearest_neighbours_Å": {"Ra–Cl": 3.13, "Cs–Cl": 3.47}, "neighbours": {"Cs": "6 Cl (2 at 3.47 and 4 at 3.48 Å) [CsCl₆ octahedron, angles 79 to 101°]", "Ra": "6 Cl at 3.13 Å [RaCl₆ octahedron]", "Cl1": "6 Cs at 3.47 Å", "Cl2": "1 Ra at 3.13 Å and 4 Cs at 3.48 Å"}, "lowest_mixture_of_other_formulas": [{"formula": "CsCl", "space_group": "Pm-3m", "share_of_atoms": 0.8, "formation_energy_eV_per_atom": -2.341, "structure_is_from": "the Materials Project"}, {"formula": "RaCl2", "space_group": "Pnma", "share_of_atoms": 0.2, "formation_energy_eV_per_atom": -2.971, "structure_is_by_analogy": true}], "energy_above_that_mixture_meV_per_atom": 71}, "structure": {"cell": {"a": 13.869}, "sites": [["Cs", "24d", 0, 0.25, 0.25], ["Ra", "4a", 0, 0, 0], ["Cl", "8c", 0.25, 0.25, 0.25], ["Cl", "24e", 0.2255, 0, 0]], "relaxed_in": "r²SCAN+rVV10", "before_relaxation": {"source": "a guess, made by putting other elements into another crystal's structure, with its cell estimated from like compounds, by learned potentials and a fit to DFT's volumes", "space_group": "Fm-3m", "cell": {"a": 13.991}, "sites": [["Cs", "24d", 0, 0.25, 0.25], ["Ra", "4a", 0, 0, 0], ["Cl", "8c", 0.25, 0.25, 0.25], ["Cl", "24e", 0.2253, 0, 0]]}}, "notes_on_the_results": {"notes": ["The relaxed crystal is itself among the listed phases, one built by analogy with a form of Cs₆BaCl₈.", "No moments survive from a start with parallel spins.", "The band gap is direct, at Γ."]}, "run_times": {"relaxation_and_ground_state": ["The learned potential PET-MAD, first guess at the structure, which DFT may not use (15 atoms): 9 s on 4 vCPUs (AMD EPYC).", "r²SCAN+rVV10 single point, 2 runs (15 atoms): 43 s (2×2×2 k-mesh) and 92 s (16 k-points, spin-polarised) on 4 vCPUs (Intel Xeon).", "r²SCAN+rVV10 relaxation (15 atoms, 16 k-points, 5 steps): 2.5 min on 4 vCPUs (Intel Xeon).", "r²SCAN+rVV10 relaxation (15 atoms, 4×4×4 k-mesh, 2 steps): 29 s on 16 vCPUs (Intel Xeon).", "r²SCAN+rVV10 single point with band energies (15 atoms, 16 k-points, bands at 22 k-points): 19 s on 16 vCPUs (Intel Xeon).", "r²SCAN+rVV10 single point with band energies (15 atoms, 16 k-points, bands at 2 k-points): 49 s on 4 vCPUs (Intel Xeon).", "r²SCAN+rVV10+SOC single point with band energies (15 atoms, 2×2×2 k-mesh, bands at 8 k-points): 50 s on 16 vCPUs (AMD EPYC).", "Together these used 49 vCPU-minutes."]}}